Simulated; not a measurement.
{"formula": "C4H10Cl2S2Zn", "space_group": "P2_1/c", "property": "band gap", "method": {"name": "HSE06, without phonons or spin–orbit coupling, but for the values that name the coupling", "program": "dft", "known_error": "In our tests on crystals of molecules or rare-gas atoms, HSE06's gap was 2 to 4.6 eV narrower than our G₀W₀'s and 3.8 narrower than one measured band gap, though 0.3 above one edge of absorption."}, "notes": ["Coordinates of k are in the reciprocal axes of the conventional cell."], "values": {"band_gap_eV": 6.06, "gap_type": "indirect", "valence_top_at": "zone-boundary point k = (0.5, 0, 0)", "conduction_bottom_at": "Γ", "least_direct_gap_eV": 6.1, "least_direct_gap_at": "Γ", "band_gap_with_spin_orbit_eV": 6.05}, "structure": {"cell": {"a": 7.18, "b": 17.217, "c": 8.995, "beta": 124.48}, "sites": [["Zn", "4e", 0.1549, 0.1076, 0.1517], ["C", "4e", 0.3242, 0.6326, 0.1821], ["C", "4e", 0.3362, 0.6468, 0.0212], ["C", "4e", 0.3816, 0.2213, 0.8425], ["C", "4e", 0.4585, 0.0244, 0.7322], ["H", "4e", 0.1583, 0.6095, 0.1374], ["H", "4e", 0.2088, 0.6896, 0.9324], ["H", "4e", 0.2347, 0.1938, 0.8271], ["H", "4e", 0.3003, 0.5943, 0.9411], ["H", "4e", 0.3041, 0.0454, 0.7146], ["H", "4e", 0.3474, 0.6867, 0.2539], ["H", "4e", 0.3618, 0.2226, 0.7134], ["H", "4e", 0.4336, 0.0172, 0.6018], ["H", "4e", 0.4014, 0.5641, 0.684], ["H", "4e", 0.4645, 0.6903, 0.5584], ["S", "4e", 0.3948, 0.182, 0.4261], ["S", "4e", 0.4662, 0.0667, 0.1477], ["Cl", "4e", 0.0087, 0.0117, 0.2177], ["Cl", "4e", 0.0617, 0.6923, 0.5625]], "relaxed_in": "r²SCAN+rVV10", "starting_structure": "a measured one from the Crystallography Open Database"}, "ground_state": {"method": "r²SCAN+rVV10", "program": "dft", "energy_above_hull_meV_per_atom": 27, "band_gap_eV": 5.1, "magnetic_order": "none"}, "notes_on_the_results": {"notes": ["The gap with spin–orbit coupling is HSE06's, less the 0.01 eV that the coupling takes from the gap in r²SCAN on this structure."]}, "run_times": {"this_property": ["HSE06 single point with band energies (76 atoms, 6 k-points, bands at 7 k-points): 20 s on 32 vCPUs (AMD EPYC).", "r²SCAN single point, 2 runs (76 atoms): 9 s (12 k-points) and 11 s (60 k-points) on 16 vCPUs (AMD EPYC).", "r²SCAN single point with band energies, 3 runs (76 atoms, 12 k-points): from 11 s (bands at 10 k-points) to 34 s (bands at 33 k-points) on 16 vCPUs (Intel Xeon), summing to 69 s.", "r²SCAN+SOC single point with band energies (76 atoms, 12 k-points, with a search for the band edges over many further k-points): 32 s on 16 vCPUs (AMD EPYC).", "Together these used 43 vCPU-minutes.", "Of these, the runs added for a study of the band edges with spin–orbit coupling (methods run: r²SCAN, r²SCAN+SOC) used 32 vCPU-minutes.", "A calculation may also rest on runs that weren't added for it."]}}